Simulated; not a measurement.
{"material": "amorphous Mg₀.₇Y₀.₃O₁.₁₅ on Si", "family": "amorphous insulators on silicon, germanium and other cubic channels", "design": {"channel": "Si", "host": "Mg", "guest": "Y", "share": 0.3, "nitrogen": 0}, "what": "one periodic stack of amorphous Mg₀.₇Y₀.₃O₁.₁₅ and Si(001), with two interfaces", "formula": "Mg42Y18O85Si88", "method": "A stack is periodic, with two abrupt interfaces on Si(001), and has no native oxide, interlayer, hydrogen or fixed charge. The insulator has just enough extra anions to take the electrons of the faces' cut bonds. The insulator was melted and quenched between the faces by the learned potential PET-MAD, with every mass set to 25 u, under restraints that keep the channel whole, its back bonds free of anions, the anions apart and the film unpolarised. Then r²SCAN relaxed it for up to about eight steps at one k-point, with the channel's inner planes held, and lined up the two sides by the potentials at their atoms. The insulator's edges are medians over 6 cells of the glass alone, which PET-MAD quenched and r²SCAN relaxed. They are from PBE0 with 1/ε∞ of exact exchange, in one snapshot of PET-MAD's zero-point and 300 K vibrations. The channel's edges are HSE06's at r²SCAN's lattice, with the valence edge raised as spin–orbit coupling raises r²SCAN's. The code is our DFT code, but for the channel's lattice and spin–orbit shift and the glass's ε∞, which are VASP's.", "check_against_measurements": {"summary": "This method failed its check, against internal photoemission from one group on 12 channels and photoemission from seven groups on silicon. Between channels, a change in the insulator's conduction edge over the channel's valence edge was 0.68 eV off (root mean square), where 0.5 was allowed and predicting no change gives 0.70. A change of insulator was 0.69 eV off for electrons, against 0.64, and 0.87 for holes, against 0.92. Without silica, both were about twice as far off as predicting no change. Against internal photoemission, the conduction edges of insulators other than silica lay 0.5 eV too low on silicon, on average, and 0.5 eV too high on germanium. Barriers for holes were 0.7 eV too high on average, and Al₂O₃'s and HfO₂'s on silicon 0.9 to 2.3 eV too high. Nine of the alloy channels weren't compared, SiGe among them. The channel's gap, which the barrier for electrons subtracts, is unchecked, as are the density, the permittivity and the bonds.", "properties": {}}, "caveats": ["The potential feels no long-range field, and it sets where the ions near the interface end up, and so the interface's dipole. Melting eight pairs again in r²SCAN moved their mean barriers by up to 0.7 eV, and the standard errors leave that out.", "A stack has a gap if r²SCAN gives it over 0.3 eV at its one k-point. The others are averaged in, and the mean is unsound if they are the majority.", "By our own rule, a cell is partly crystallised if its cations' strongest Bragg peak is over half a perfect crystal's. Glassy ones have 0.15 to 0.4 of it, and some lie between.", "The hybrid's gaps of these glasses can miss those of real films by about 2 eV either way. Silica's is 9.9 eV against a measured 8.9 (Afanas'ev and Stesmans, 2000)."], "against_photoemission": "This very pair wasn't compared. In the check's MgO on Si, the insulator's conduction edge over the channel's valence edge is 0.80 eV below one group's measured value, and the barrier for holes is 0.31 eV above what follows from that group's gap of the insulator. This design may miss by another amount.", "this_stack": {"electron_barrier_ev": 0.934, "hole_barrier_ev": 3.622, "r2scan_gap_at_one_k_point_ev": 0.997}, "mean_of_all_stacks": {"electron_barrier_ev": 1.595, "hole_barrier_ev": 2.962, "percent_with_a_gap": 100.0}, "partly_crystallised": false, "strongest_bragg_peak_of_the_cations": 0.325, "mean_atom_of_the_channel_faces": {"bonds_to_insulator_anions": 2.125, "bonds_to_insulator_cations": 0.188, "bonds_along_the_face": 0.0, "share_with_under_four_bonds": 0.0}, "largest_force_left_ev_angstrom": 0.036, "quench_ps": 14.1, "structure_from_learned_potential": {"lattice_angstrom": [[10.88, 0.0, 0.0], [0.0, 10.88, 0.0], [0.0, 0.0, 31.575]], "sites_fractional": [["Si", 0.0144, 0.0334, 0.425], ["Si", 0.2314, 0.2262, 0.4334], ["Si", 0.0446, 0.5262, 0.4333], ["Si", 0.2489, 0.7468, 0.4296], ["Si", 0.531, 0.0428, 0.4519], ["Si", 0.7435, 0.2346, 0.4347], ["Si", 0.5204, 0.507, 0.4304], ["Si", 0.729, 0.7192, 0.4289], ["Si", 0.1316, 0.3729, 0.3893], ["Si", 0.3862, 0.1177, 0.3942], ["Si", 0.125, 0.8786, 0.3877], ["Si", 0.3844, 0.6279, 0.3882], ["Si", 0.6275, 0.3658, 0.3889], ["Si", 0.8754, 0.1396, 0.3848], ["Si", 0.6214, 0.8794, 0.392], ["Si", 0.8839, 0.6183, 0.3901], ["Si", 0.0042, 0.2585, 0.3434], ["Si", 0.2565, 0.0025, 0.3463], ["Si", 0.9995, 0.7502, 0.3453], ["Si", 0.2543, 0.5017, 0.3457], ["Si", 0.4974, 0.2463, 0.3461], ["Si", 0.7501, 0.9982, 0.3461], ["Si", 0.5066, 0.7553, 0.3452], ["Si", 0.7532, 0.4959, 0.3461], ["Si", 0.125, 0.125, 0.3015], ["Si", 0.375, 0.375, 0.3015], ["Si", 0.125, 0.625, 0.3015], ["Si", 0.375, 0.875, 0.3015], ["Si", 0.625, 0.125, 0.3015], ["Si", 0.875, 0.375, 0.3015], ["Si", 0.625, 0.625, 0.3015], ["Si", 0.875, 0.875, 0.3015], ["Si", 0.0, 0.0, 0.2584], ["Si", 0.25, 0.25, 0.2584], ["Si", 0.0, 0.5, 0.2584], ["Si", 0.25, 0.75, 0.2584], ["Si", 0.5, 0.0, 0.2584], ["Si", 0.75, 0.25, 0.2584], ["Si", 0.5, 0.5, 0.2584], ["Si", 0.75, 0.75, 0.2584], ["Si", 0.125, 0.375, 0.2153], ["Si", 0.375, 0.125, 0.2153], ["Si", 0.125, 0.875, 0.2153], ["Si", 0.375, 0.625, 0.2153], ["Si", 0.625, 0.375, 0.2153], ["Si", 0.875, 0.125, 0.2153], ["Si", 0.625, 0.875, 0.2153], ["Si", 0.875, 0.625, 0.2153], ["Si", 0.0, 0.25, 0.1723], ["Si", 0.25, 0.0, 0.1723], ["Si", 0.0, 0.75, 0.1723], ["Si", 0.25, 0.5, 0.1723], ["Si", 0.5, 0.25, 0.1723], ["Si", 0.75, 0.0, 0.1723], ["Si", 0.5, 0.75, 0.1723], ["Si", 0.75, 0.5, 0.1723], ["Si", 0.125, 0.125, 0.1292], ["Si", 0.375, 0.375, 0.1292], ["Si", 0.125, 0.625, 0.1292], ["Si", 0.375, 0.875, 0.1292], ["Si", 0.625, 0.125, 0.1292], ["Si", 0.875, 0.375, 0.1292], ["Si", 0.625, 0.625, 0.1292], ["Si", 0.875, 0.875, 0.1292], ["Si", 0.0004, 0.9986, 0.0857], ["Si", 0.2518, 0.2495, 0.0833], ["Si", 0.0072, 0.4924, 0.0856], ["Si", 0.2524, 0.7461, 0.0861], ["Si", 0.4974, 0.0027, 0.087], ["Si", 0.7435, 0.2551, 0.0861], ["Si", 0.4979, 0.5005, 0.083], ["Si", 0.7519, 0.7485, 0.086], ["Si", 0.1273, 0.3709, 0.0366], ["Si", 0.3835, 0.1285, 0.0408], ["Si", 0.1259, 0.8681, 0.0435], ["Si", 0.3705, 0.6253, 0.0384], ["Si", 0.6188, 0.3728, 0.0385], ["Si", 0.8705, 0.1267, 0.0458], ["Si", 0.6239, 0.8767, 0.0452], ["Si", 0.8789, 0.6177, 0.0452], ["Si", 0.9682, 0.2617, 0.9991], ["Si", 0.2658, 0.9796, 0.0025], ["Si", 0.0201, 0.7208, 0.0024], ["Si", 0.2307, 0.519, 0.991], ["Si", 0.53, 0.2293, 0.985], ["Si", 0.7364, 0.0142, 0.003], ["Si", 0.4841, 0.7764, 0.0007], ["Si", 0.7731, 0.483, 0.9996], ["O", 0.6454, 0.7583, 0.8767], ["Mg", 0.0897, 0.1282, 0.5791], ["Mg", 0.7385, 0.6647, 0.8341], ["Mg", 0.547, 0.0854, 0.5393], ["Y", 0.4029, 0.0082, 0.9205], ["O", 0.271, 0.1832, 0.5992], ["O", 0.5753, 0.4717, 0.6929], ["Mg", 0.5992, 0.0334, 0.6745], ["Mg", 0.6042, 0.4817, 0.6318], ["O", 0.8649, 0.911, 0.7152], ["Y", 0.0321, 0.9554, 0.6762], ["O", 0.5635, 0.2837, 0.8184], ["O", 0.9731, 0.0196, 0.6127], ["O", 0.5669, 0.9825, 0.8099], ["Mg", 0.4164, 0.3639, 0.9222], ["Mg", 0.69, 0.9244, 0.8562], ["Mg", 0.6086, 0.5776, 0.5096], ["O", 0.9868, 0.1929, 0.9536], ["O", 0.6379, 0.1173, 0.9818], ["Mg", 0.0694, 0.5954, 0.6739], ["Y", 0.1954, 0.6679, 0.7684], ["O", 0.5637, 0.9306, 0.4872], ["Mg", 0.6811, 0.4352, 0.9105], ["O", 0.5018, 0.6806, 0.5445], ["O", 0.32, 0.3416, 0.8677], ["O", 0.236, 0.6071, 0.8364], ["O", 0.9542, 0.99, 0.4696], ["O", 0.5709, 0.8842, 0.7176], ["Mg", 0.1191, 0.3667, 0.5155], ["Mg", 0.857, 0.5253, 0.7541], ["O", 0.4098, 0.1975, 0.9537], ["Mg", 0.9704, 0.2984, 0.901], ["Y", 0.5858, 0.6756, 0.6995], ["Mg", 0.5635, 0.2831, 0.7047], ["O", 0.8013, 0.9569, 0.9611], ["Mg", 0.8589, 0.3611, 0.666], ["Mg", 0.4962, 0.6846, 0.8994], ["O", 0.732, 0.0934, 0.5485], ["O", 0.5935, 0.0489, 0.8938], ["O", 0.2846, 0.8058, 0.4772], ["O", 0.0382, 0.2932, 0.5645], ["O", 0.6949, 0.1483, 0.7138], ["O", 0.5382, 0.2696, 0.553], ["O", 0.7893, 0.2979, 0.886], ["Mg", 0.421, 0.3066, 0.5034], ["O", 0.2283, 0.5749, 0.6442], ["O", 0.2865, 0.4797, 0.9448], ["Mg", 0.9086, 0.788, 0.7595], ["O", 0.2239, 0.3004, 0.6754], ["O", 0.7064, 0.6526, 0.6359], ["O", 0.7795, 0.8229, 0.8045], ["Y", 0.601, 0.7957, 0.5949], ["Y", 0.1177, 0.3109, 0.7321], ["Mg", 0.3091, 0.1283, 0.6688], ["O", 0.0874, 0.8164, 0.8875], ["Mg", 0.7044, 0.1661, 0.9208], ["O", 0.3845, 0.887, 0.9854], ["O", 0.5236, 0.5044, 0.8858], ["Y", 0.1668, 0.3852, 0.6107], ["O", 0.6731, 0.1022, 0.4479], ["Y", 0.2825, 0.7682, 0.6551], ["Mg", 0.9545, 0.5416, 0.8387], ["O", 0.1345, 0.1109, 0.4453], ["Y", 0.7567, 0.7561, 0.9345], ["O", 0.118, 0.6208, 0.9782], ["Mg", 0.3743, 0.1883, 0.7669], ["O", 0.8171, 0.1513, 0.796], ["O", 0.8784, 0.6718, 0.8764], ["O", 0.9543, 0.7693, 0.959], ["O", 0.761, 0.5244, 0.5389], ["O", 0.0072, 0.6192, 0.5628], ["O", 0.7512, 0.381, 0.617], ["Mg", 0.403, 0.8726, 0.7413], ["O", 0.6237, 0.615, 0.4452], ["Y", 0.3557, 0.4705, 0.6909], ["O", 0.4121, 0.331, 0.7369], ["O", 0.2943, 0.8474, 0.7954], ["O", 0.698, 0.9245, 0.6388], ["O", 0.0168, 0.4961, 0.4836], ["Mg", 0.8634, 0.1817, 0.7373], ["O", 0.593, 0.315, 0.9449], ["O", 0.8111, 0.8457, 0.5618], ["O", 0.9904, 0.6398, 0.7855], ["O", 0.3868, 0.8252, 0.8848], ["Mg", 0.8142, 0.7852, 0.6706], ["O", 0.1605, 0.5124, 0.7261], ["O", 0.5535, 0.7353, 0.9574], ["O", 0.0405, 0.4704, 0.8881], ["Mg", 0.53, 0.1313, 0.8439], ["O", 0.3569, 0.0749, 0.8549], ["Y", 0.1766, 0.6438, 0.5216], ["O", 0.1511, 0.9857, 0.5491], ["Mg", 0.2344, 0.7754, 0.8575], ["O", 0.872, 0.3739, 0.9859], ["Mg", 0.7443, 0.3079, 0.823], ["Mg", 0.1234, 0.9302, 0.4923], ["Mg", 0.9368, 0.0732, 0.8326], ["Mg", 0.4391, 0.2634, 0.6057], ["Y", 0.741, 0.3053, 0.5461], ["Mg", 0.9009, 0.6386, 0.5098], ["Mg", 0.8022, 0.0015, 0.5964], ["O", 0.055, 0.1517, 0.8721], ["Y", 0.7808, 0.9398, 0.5], ["Mg", 0.3668, 0.5915, 0.5893], ["O", 0.9902, 0.4598, 0.6442], ["O", 0.4302, 0.4394, 0.6204], ["Y", 0.0131, 0.992, 0.9249], ["O", 0.4633, 0.9459, 0.5683], ["O", 0.9052, 0.3578, 0.7264], ["O", 0.0348, 0.7816, 0.5086], ["O", 0.7849, 0.7465, 0.4762], ["Mg", 0.4303, 0.8327, 0.5178], ["O", 0.246, 0.7486, 0.5783], ["O", 0.4666, 0.7096, 0.638], ["Mg", 0.2214, 0.1966, 0.85], ["O", 0.7839, 0.2974, 0.4784], ["Y", 0.0294, 0.8286, 0.5774], ["O", 0.0105, 0.9282, 0.8012], ["O", 0.3799, 0.6872, 0.7213], ["O", 0.8618, 0.9644, 0.8773], ["O", 0.4615, 0.1356, 0.4854], ["O", 0.2434, 0.4723, 0.5509], ["O", 0.2514, 0.2972, 0.4787], ["Mg", 0.0253, 0.6552, 0.9147], ["Mg", 0.9443, 0.8241, 0.8466], ["O", 0.0369, 0.1182, 0.7204], ["O", 0.1449, 0.8237, 0.7196], ["Y", 0.8613, 0.5612, 0.601], ["Y", 0.1621, 0.9987, 0.7664], ["O", 0.2334, 0.9644, 0.6459], ["O", 0.7887, 0.6667, 0.7221], ["O", 0.7918, 0.4902, 0.8126], ["O", 0.4911, 0.4579, 0.4784], ["Y", 0.7063, 0.9738, 0.7601], ["Mg", 0.4586, 0.413, 0.8366], ["Mg", 0.418, 0.9152, 0.8322], ["O", 0.3416, 0.0438, 0.7309], ["Mg", 0.2965, 0.9948, 0.5864], ["O", 0.2021, 0.2002, 0.7869], ["O", 0.4884, 0.1704, 0.6578], ["O", 0.7454, 0.5525, 0.9541], ["Mg", 0.2172, 0.4813, 0.8806], ["O", 0.1578, 0.6285, 0.4433], ["O", 0.9838, 0.7503, 0.6464], ["O", 0.2079, 0.0099, 0.9556]]}, "structure_after_r2scan": {"lattice_angstrom": [[10.88, 0.0, 0.0], [0.0, 10.88, 0.0], [0.0, 0.0, 31.575]], "sites_fractional": [["Si", 0.0106, 0.0337, 0.4241], ["Si", 0.2272, 0.227, 0.4325], ["Si", 0.0394, 0.5261, 0.4325], ["Si", 0.2429, 0.7464, 0.4287], ["Si", 0.5293, 0.0372, 0.4481], ["Si", 0.7392, 0.2332, 0.4344], ["Si", 0.517, 0.5081, 0.4289], ["Si", 0.7266, 0.7188, 0.4281], ["Si", 0.1282, 0.3734, 0.3889], ["Si", 0.3836, 0.1207, 0.3942], ["Si", 0.1223, 0.8795, 0.387], ["Si", 0.3811, 0.6295, 0.3877], ["Si", 0.6243, 0.3648, 0.3885], ["Si", 0.8725, 0.1406, 0.3842], ["Si", 0.6196, 0.88, 0.3924], ["Si", 0.8809, 0.6185, 0.3898], ["Si", 0.0033, 0.2574, 0.3429], ["Si", 0.2562, 0.0035, 0.3461], ["Si", 0.9984, 0.7491, 0.3449], ["Si", 0.2528, 0.5013, 0.3454], ["Si", 0.4956, 0.2455, 0.3455], ["Si", 0.7484, 0.9974, 0.3458], ["Si", 0.5063, 0.755, 0.345], ["Si", 0.7517, 0.4947, 0.3458], ["Si", 0.125, 0.125, 0.3015], ["Si", 0.375, 0.375, 0.3015], ["Si", 0.125, 0.625, 0.3015], ["Si", 0.375, 0.875, 0.3015], ["Si", 0.625, 0.125, 0.3015], ["Si", 0.875, 0.375, 0.3015], ["Si", 0.625, 0.625, 0.3015], ["Si", 0.875, 0.875, 0.3015], ["Si", 0.0, 0.0, 0.2584], ["Si", 0.25, 0.25, 0.2584], ["Si", 0.0, 0.5, 0.2584], ["Si", 0.25, 0.75, 0.2584], ["Si", 0.5, 0.0, 0.2584], ["Si", 0.75, 0.25, 0.2584], ["Si", 0.5, 0.5, 0.2584], ["Si", 0.75, 0.75, 0.2584], ["Si", 0.125, 0.375, 0.2153], ["Si", 0.375, 0.125, 0.2153], ["Si", 0.125, 0.875, 0.2153], ["Si", 0.375, 0.625, 0.2153], ["Si", 0.625, 0.375, 0.2153], ["Si", 0.875, 0.125, 0.2153], ["Si", 0.625, 0.875, 0.2153], ["Si", 0.875, 0.625, 0.2153], ["Si", 0.0, 0.25, 0.1723], ["Si", 0.25, 0.0, 0.1723], ["Si", 0.0, 0.75, 0.1723], ["Si", 0.25, 0.5, 0.1723], ["Si", 0.5, 0.25, 0.1723], ["Si", 0.75, 0.0, 0.1723], ["Si", 0.5, 0.75, 0.1723], ["Si", 0.75, 0.5, 0.1723], ["Si", 0.125, 0.125, 0.1292], ["Si", 0.375, 0.375, 0.1292], ["Si", 0.125, 0.625, 0.1292], ["Si", 0.375, 0.875, 0.1292], ["Si", 0.625, 0.125, 0.1292], ["Si", 0.875, 0.375, 0.1292], ["Si", 0.625, 0.625, 0.1292], ["Si", 0.875, 0.875, 0.1292], ["Si", 0.998, 0.001, 0.086], ["Si", 0.2506, 0.2507, 0.0834], ["Si", 0.0052, 0.4943, 0.0857], ["Si", 0.2502, 0.7482, 0.0861], ["Si", 0.495, 0.0046, 0.087], ["Si", 0.7413, 0.2576, 0.0863], ["Si", 0.4969, 0.502, 0.0832], ["Si", 0.7498, 0.7507, 0.0863], ["Si", 0.1251, 0.3731, 0.0367], ["Si", 0.3798, 0.1293, 0.0404], ["Si", 0.1221, 0.8709, 0.0438], ["Si", 0.3686, 0.6277, 0.0385], ["Si", 0.6169, 0.3759, 0.0381], ["Si", 0.8676, 0.1291, 0.046], ["Si", 0.6219, 0.8789, 0.0453], ["Si", 0.8762, 0.6207, 0.0456], ["Si", 0.9643, 0.2655, 0.9996], ["Si", 0.2612, 0.9813, 0.0026], ["Si", 0.0155, 0.7249, 0.003], ["Si", 0.2255, 0.5243, 0.9918], ["Si", 0.5203, 0.2316, 0.9868], ["Si", 0.7311, 0.0196, 0.003], ["Si", 0.4801, 0.7807, 0.0011], ["Si", 0.7713, 0.4869, 0.0001], ["O", 0.6379, 0.7658, 0.8772], ["Mg", 0.0786, 0.1287, 0.5787], ["Mg", 0.7306, 0.6732, 0.8347], ["Mg", 0.5398, 0.0827, 0.5363], ["Y", 0.3938, 0.0143, 0.9204], ["O", 0.2597, 0.1831, 0.599], ["O", 0.5607, 0.4749, 0.6915], ["Mg", 0.5913, 0.0368, 0.674], ["Mg", 0.591, 0.4835, 0.6306], ["O", 0.8526, 0.9144, 0.7145], ["Y", 0.0201, 0.9598, 0.6769], ["O", 0.5519, 0.2909, 0.8182], ["O", 0.9623, 0.021, 0.6127], ["O", 0.5577, 0.9874, 0.8095], ["Mg", 0.4072, 0.3665, 0.9235], ["Mg", 0.6808, 0.9322, 0.8567], ["Mg", 0.6005, 0.5776, 0.5085], ["O", 0.9828, 0.1964, 0.9541], ["O", 0.6318, 0.1208, 0.9817], ["Mg", 0.0577, 0.5954, 0.6735], ["Y", 0.1853, 0.672, 0.7684], ["O", 0.5586, 0.9297, 0.4869], ["Mg", 0.671, 0.4416, 0.9121], ["O", 0.4922, 0.6795, 0.5431], ["O", 0.3108, 0.3469, 0.8687], ["O", 0.2302, 0.611, 0.8362], ["O", 0.9488, 0.9901, 0.4686], ["O", 0.5594, 0.8893, 0.717], ["Mg", 0.1136, 0.3653, 0.5147], ["Mg", 0.8466, 0.5355, 0.7551], ["O", 0.4026, 0.1996, 0.9533], ["Mg", 0.961, 0.3043, 0.902], ["Y", 0.5745, 0.679, 0.6976], ["Mg", 0.5497, 0.2854, 0.7043], ["O", 0.7969, 0.9621, 0.9613], ["Mg", 0.8421, 0.369, 0.6678], ["Mg", 0.4884, 0.6917, 0.8997], ["O", 0.7243, 0.0932, 0.5477], ["O", 0.5845, 0.0568, 0.8934], ["O", 0.278, 0.804, 0.4766], ["O", 0.0282, 0.294, 0.5636], ["O", 0.6846, 0.1541, 0.7133], ["O", 0.5292, 0.267, 0.5515], ["O", 0.7791, 0.3044, 0.8867], ["Mg", 0.42, 0.303, 0.5003], ["O", 0.2152, 0.5748, 0.643], ["O", 0.2798, 0.4853, 0.9453], ["Mg", 0.9176, 0.8035, 0.76], ["O", 0.2111, 0.3039, 0.6743], ["O", 0.696, 0.6543, 0.6342], ["O", 0.7737, 0.8282, 0.804], ["Y", 0.5937, 0.7966, 0.593], ["Y", 0.106, 0.3156, 0.7316], ["Mg", 0.2981, 0.132, 0.6681], ["O", 0.0794, 0.8214, 0.8876], ["Mg", 0.6908, 0.1753, 0.9216], ["O", 0.3805, 0.8905, 0.9853], ["O", 0.5161, 0.5118, 0.886], ["Y", 0.1543, 0.3877, 0.6099], ["O", 0.6732, 0.0986, 0.4472], ["Y", 0.2748, 0.766, 0.6516], ["Mg", 0.9434, 0.5485, 0.8396], ["O", 0.1298, 0.1123, 0.4442], ["Y", 0.7493, 0.7621, 0.9355], ["O", 0.1134, 0.6256, 0.9785], ["Mg", 0.3603, 0.1942, 0.767], ["O", 0.8047, 0.1577, 0.797], ["O", 0.8699, 0.6782, 0.877], ["O", 0.9478, 0.7736, 0.9598], ["O", 0.7508, 0.5243, 0.5383], ["O", 0.9973, 0.6194, 0.5628], ["O", 0.7383, 0.382, 0.6169], ["Mg", 0.3914, 0.8805, 0.7398], ["O", 0.6203, 0.6152, 0.4439], ["Y", 0.3428, 0.4721, 0.6896], ["O", 0.3985, 0.334, 0.7358], ["O", 0.2849, 0.8534, 0.7945], ["O", 0.6859, 0.9253, 0.6379], ["O", 0.0127, 0.4969, 0.4831], ["Mg", 0.8505, 0.1901, 0.7386], ["O", 0.5831, 0.3205, 0.9459], ["O", 0.8006, 0.8451, 0.5612], ["O", 0.9822, 0.6448, 0.786], ["O", 0.3786, 0.8306, 0.8842], ["Mg", 0.8052, 0.7859, 0.6711], ["O", 0.1509, 0.5169, 0.7254], ["O", 0.5477, 0.7402, 0.9574], ["O", 0.0318, 0.476, 0.8883], ["Mg", 0.5202, 0.137, 0.8433], ["O", 0.3465, 0.0804, 0.8542], ["Y", 0.1663, 0.6442, 0.5207], ["O", 0.141, 0.9861, 0.5488], ["Mg", 0.2262, 0.779, 0.8579], ["O", 0.8699, 0.3783, 0.9854], ["Mg", 0.7324, 0.3155, 0.8237], ["Mg", 0.1154, 0.9289, 0.4921], ["Mg", 0.9247, 0.0809, 0.8341], ["Mg", 0.4286, 0.2626, 0.604], ["Y", 0.732, 0.3034, 0.5459], ["Mg", 0.8925, 0.6383, 0.5093], ["Mg", 0.7919, 0.0008, 0.5958], ["O", 0.045, 0.1587, 0.8724], ["Y", 0.7737, 0.9408, 0.4986], ["Mg", 0.359, 0.5895, 0.5866], ["O", 0.9765, 0.4601, 0.6443], ["O", 0.418, 0.4385, 0.6188], ["Y", 0.0042, 0.997, 0.9261], ["O", 0.4533, 0.9465, 0.567], ["O", 0.8934, 0.3658, 0.7275], ["O", 0.0262, 0.7821, 0.5088], ["O", 0.7797, 0.7474, 0.4757], ["Mg", 0.4237, 0.8328, 0.5164], ["O", 0.2366, 0.7485, 0.5778], ["O", 0.4575, 0.7069, 0.6355], ["Mg", 0.2108, 0.2034, 0.8506], ["O", 0.7758, 0.297, 0.4784], ["Y", 0.0196, 0.8286, 0.5777], ["O", 0.9997, 0.9377, 0.8027], ["O", 0.3647, 0.6974, 0.7186], ["O", 0.8527, 0.9699, 0.878], ["O", 0.4604, 0.1343, 0.4818], ["O", 0.2329, 0.4738, 0.5504], ["O", 0.2474, 0.2958, 0.4782], ["Mg", 0.0171, 0.6617, 0.9151], ["Mg", 0.9343, 0.831, 0.8476], ["O", 0.0236, 0.1242, 0.7205], ["O", 0.1113, 0.8299, 0.7255], ["Y", 0.8497, 0.5605, 0.6001], ["Y", 0.15, 0.0057, 0.7677], ["O", 0.2234, 0.9624, 0.6461], ["O", 0.7729, 0.6663, 0.7201], ["O", 0.7807, 0.4981, 0.8132], ["O", 0.4863, 0.4576, 0.4767], ["Y", 0.6978, 0.9745, 0.7597], ["Mg", 0.4487, 0.4196, 0.8382], ["Mg", 0.408, 0.9207, 0.8317], ["O", 0.3267, 0.0504, 0.7304], ["Mg", 0.287, 0.997, 0.5858], ["O", 0.189, 0.2084, 0.7872], ["O", 0.4777, 0.1731, 0.6571], ["O", 0.7407, 0.5574, 0.955], ["Mg", 0.2088, 0.4871, 0.8816], ["O", 0.1525, 0.6284, 0.4424], ["O", 0.9758, 0.753, 0.6466], ["O", 0.2018, 0.0124, 0.9558]]}, "definitions": "The barrier for holes is the channel's valence edge less the insulator's, and that for electrons is the insulator's conduction edge less the channel's. By our own rule, the glass's valence edge passes over one filled level for every 20 anions, which in oxides usually puts it 0.2 to 0.7 eV under the highest, and with nitrogen can put it further. Its conduction edge passes over up to as many empty levels that are spread over fewer than ten atoms.", "run_times": ["r²SCAN and HSE06 on the channel's crystal in our DFT code (8 atoms): 26 s on 16 vCPUs (Intel Xeon).", "melt, quench and vibrations of the glass with PET-MAD, 6 runs (116 atoms): 1,567 to 2,259 s each on 4 vCPUs (AMD EPYC).", "r²SCAN relaxation of the glass in our DFT code, 6 runs (116 atoms): 139 to 597 s each on 16 vCPUs (AMD EPYC, Intel Xeon).", "levels of the glass in our DFT code, once with HSE06 and twice with dielectric-dependent PBE0, 6 runs (116 atoms): 293 to 658 s each on 16 vCPUs (AMD EPYC, Intel Xeon).", "melt and quench of the insulator on the channel with PET-MAD, 10 runs (233 atoms): 1,091 to 3,109 s each on 16 vCPUs (AMD EPYC, Intel Xeon).", "r²SCAN relaxation of the stack in our DFT code, 10 runs (233 atoms): 112 to 345 s each on 16 vCPUs (AMD EPYC, Intel Xeon)."]}